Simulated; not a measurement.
{"formula": "BiInCl6", "space_group": "C2", "property": "Bader charges", "method": {"name": "r²SCAN+rVV10, with Bader's analysis of the density", "program": "our DFT code", "known_error": "In our tests on over 100 crystals, our DFT code's and VASP's mean charges of an element differed by 0.01 e in the median, and by about 0.3 e at most, in perchlorates, where our DFT code's match a calculation with all the electrons."}, "notes": ["A Bader charge is not an oxidation state: in a salt it's usually smaller, and in an alloy it also counts how the atoms share the space.", "Our own script averages the atoms' charges, and gives any maximum of the density on a bond between two like atoms of a non-metal or metalloid to those atoms.", "The values leave out spin–orbit coupling.", "The remaining notes are on the crystal's structure and ground state.", "Without spin–orbit coupling, the gap in r²SCAN+rVV10 of a compound of Pb, Bi or Po can be far wider than the real one, as it is in PbTe and Bi₂Te₃.", "With spin–orbit coupling a gap in r²SCAN+rVV10 is usually too narrow, so it needn't be nearer the real one than the gap without."], "structure": {"cell": {"a": 6.697, "b": 11.622, "c": 6.297, "beta": 110.55}, "sites": [["Bi", "2a", 0, 0, 0], ["In", "2a", 0, 0.3318, 0], ["Cl", "4c", 0.2299, 0.1769, 0.2536], ["Cl", "4c", 0.2297, 0.3342, 0.7562], ["Cl", "4c", 0.24, 0.4852, 0.2495]], "relaxed_in": "r²SCAN+rVV10", "starting_structure": "a calculated one from the Open Quantum Materials Database"}, "values": {"mean_charges_e": {"Bi": 1.76, "In": 1.74, "Cl": -0.58}, "mean_basin_volumes_Å3": {"Bi": 20.4, "In": 13.5, "Cl": 32.1}}, "ground_state": {"method": "r²SCAN+rVV10", "program": "our DFT code", "energy_above_hull_meV_per_atom": 17, "magnetic_order": "none"}, "run_times": {"this_property": ["Our DFT code, r²SCAN+rVV10 single point with Bader charges (8 atoms, 180 k-points): 14 s on 4 vCPUs (AMD EPYC)."]}}